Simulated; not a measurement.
{"formula": "Pd2Pt8Ga", "space_group": "C2/m", "property": "optical response and colour of a metal", "method": {"name": "r²SCAN", "program": "dft", "known_error": "In our tests on 21 metals, its reflectance near 633 nm missed the measured one by 4 percentage points in the median, but by 19 to 28 in copper, TiN and AuAl₂, and in an earlier test by 38 in VN."}, "notes": ["The spectrum is that of independent particles, without local fields or spin–orbit coupling. The free electrons' damping isn't calculated, but taken as 0.1 eV. The transitions between bands are smeared by 0.1 eV, and their lifetimes, which would smooth peaks and dips, are left out.", "A reflectance is a flat surface's at normal incidence, and the colour is that of its mirror reflection in daylight. They and ε are means over polarisations. The film is free-standing and has that mean ε, and the sunlight is AM1.5G. The sphere is far smaller than the wavelength, and a value for a range is a mean over photon energy.", "The lowest plasmon is taken as the first energy at which ε₁ rises through zero with an ε₂ under 2, or under 5 if that zero is sharp."], "structure": {"cell": {"a": 14.147, "b": 3.926, "c": 6.202, "beta": 105.49}, "sites": [["Pd", "4i", 0.276, 0, 0.3675], ["Pt", "4i", 0.0897, 0, 0.4379], ["Pt", "4i", 0.18, 0, 0.9106], ["Pt", "4i", 0.367, 0, 0.8269], ["Pt", "4i", 0.4545, 0, 0.2749], ["Ga", "2a", 0, 0, 0]], "relaxed_in": "r²SCAN", "starting_structure": "a calculated one from the Alexandria database"}, "values": {"unscreened_plasma_energy_of_free_electrons_eV": 3.65, "least_unscreened_plasma_energy_over_polarisations_eV": 3.32, "polarisation_of_plasmon_and_onset": "in the direction in which the crystal conducts best", "lowest_plasmon_eV": null, "interband_onset_eV": null, "reflectance_percent": {"450 nm": 67, "550 nm": 72, "633 nm": 73, "650 nm": 73}, "permittivity_at_633_nm": {"ε1": -19, "ε2": 26}, "interband_ε2": {"0.5 eV": 183, "0.75 eV": 110, "1 eV": 74, "1.25 eV": 52, "1.5 eV": 39, "2 eV": 25, "3 eV": 12, "5 eV": 5.0}, "plasmonic_quality_−ε1/ε2_at_633_nm": 0.73, "colour_CIELAB": {"L*": 88, "a*": -1, "b*": 4, "C*": 4}, "sunlight_absorbed_by_an_opaque_piece_percent": 25, "daylight_through_a_10_nm_film_percent": 17, "width_of_hyperbolic_range_eV": 0.0, "absorption_of_a_small_sphere_in_water_um2_per_um3": {"400 to 700 nm": 13, "700 to 1350 nm": 2.5}, "mean_interband_ε2_from_800_to_2500_nm": 83}, "ground_state": {"method": "r²SCAN", "program": "dft", "energy_above_hull_meV_per_atom": 14, "magnetic_order": "none"}, "notes_on_the_results": {"notes": ["The free electrons' plasma energy is 3.65 eV (3.9 at 47° from c, 3.7 along b and 3.3 at 31° from a). The plasmon is given for light polarised in the direction in which the crystal conducts best. That polarisation's ε₁ first rises through zero at 6.11 eV, but with an ε₂ of 4.5 that is too damped to count as a plasmon. With such a loss a zero counts only if its width is under a fifth of its energy, and this one's width is more than that energy. That polarisation has no plasmon up to 24 eV.", "For light polarised in the direction in which the crystal conducts best, the ε₂ of the transitions between bands is already over 1 at 0.3 eV, the lowest energy that is looked at, so no onset is given.", "At 633 nm, depending on the polarisation, the reflectance runs from 71 to 75%, a contrast of 3 points by the unrounded values.", "The absorption of a small sphere of it in water has no strong, clear peak between 0.5 and 5 eV, but rises to 99 μm² per μm³ by 5 eV. The sphere's plasmon needs ε₁ near −3.5 and a small ε₂.", "From 6.05 eV to 6.14 eV, ε₁ is negative for one polarisation and positive for another. But to count as hyperbolic it has to be larger in size than ε₂ in both, and no such range is 0.05 eV wide. Within that stretch it comes nearest at 6.09 eV, where ε is −0.08 + 4.5i along c and 0.10 + 4.3i along b."]}, "run_times": {"this_property": ["r²SCAN single point with independent-particle optics (11 atoms, 392 k-points, 196-point k-mesh for the optics, 199 bands, k·p interpolation between the k-points): 69 s on 16 vCPUs (AMD EPYC)."]}}